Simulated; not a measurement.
{"formula": "Ti6FeSn2", "space_group": "P-62m", "property": "Bader charges", "method": {"name": "r²SCAN, with Bader's analysis of the density", "program": "our DFT code", "known_error": "In our tests on over 100 crystals, our DFT code's and VASP's mean charges of an element differed by 0.01 e in the median, and by about 0.3 e at most, in perchlorates, where our DFT code's match a calculation with all the electrons."}, "notes": ["Sites are numbered by element in the order of the structure's list, and are given only where an element's atoms differ by 0.05 e or more.", "A range is over the atoms of one site, which the magnetic order or its distortion makes unlike.", "A Bader charge is not an oxidation state: in a salt it's usually smaller, and in an alloy it also counts how the atoms share the space.", "Our own script averages the atoms' charges, and gives any maximum of the density on a bond between two like atoms of a non-metal or metalloid to those atoms.", "Electrons between the atoms, as in an electride, count as an atom's unless the density has a maximum there.", "The values leave out spin–orbit coupling.", "The remaining notes are on the crystal's structure and ground state.", "r²SCAN puts the magnetic metals Cr, Fe and Co too low in energy beside many of their compounds, so one that has been made can seem unstable, most of all where that element is among its competing phases.", "r²SCAN can give a metal moments that are too large, or that the real one lacks, and can choose the wrong order."], "caution": "The crystal's structure or ground state is in some doubt; see the notes after the results.", "values": {"mean_charges_e": {"Ti": 0.96, "Fe": -2.37, "Sn": -1.68}, "charges_of_unlike_sites_e": {"Ti1": {"from": 0.9, "to": 0.95}, "Ti2": 0.99}, "mean_basin_volumes_Å3": {"Ti": 13.1, "Fe": 21.7, "Sn": 28.8}}, "structure": {"cell": {"a": 7.562, "c": 3.187}, "sites": [["Ti", "3f", 0.3775, 0, 0], ["Ti", "3g", 0.7589, 0, 0.5], ["Fe", "1a", 0, 0, 0], ["Sn", "2d", "1/3", "2/3", 0.5]], "relaxed_in": "r²SCAN", "starting_structure": "a calculated one from the Open Quantum Materials Database"}, "ground_state": {"method": "r²SCAN", "program": "our DFT code", "energy_above_hull_meV_per_atom": 52, "magnetic_order": "ferrimagnetic"}, "notes_on_the_results": {"notes": ["The remaining notes are on the crystal's structure and ground state.", "In its magnetic order, a distortion shifts atoms by up to 0.03 Å, which is averaged out in the structure that is given."]}, "run_times": {"this_property": ["Our DFT code, r²SCAN single point with Bader charges (36 atoms, 189 k-points, spin-polarised): 14 min on 16 vCPUs (AMD EPYC)."]}}